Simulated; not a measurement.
{"formula": "Tl2AgF7", "space_group": "Cmmm", "property": "spin–orbit splittings at the band edges", "method": {"name": "r²SCAN with spin–orbit coupling", "program": "dft", "known_error": "In our tests on 11 semiconductors with no atom heavier than tellurium, r²SCAN's split-off energies were typically 5% under the measured ones (in Carrier and Wei, arXiv:cond-mat/0403409), while its gaps are usually too narrow, and its spin splittings have had only one test against measurement (Sakano et al., arXiv:1205.3005)."}, "notes": ["The bands, and so the gap, were made self-consistent with spin–orbit coupling, with no atom moved.", "The crystal has an inversion, which with time reversal keeps every level twofold, so no band's spins are split.", "The remaining notes are on the crystal's structure and ground state.", "r²SCAN puts Cu's and Ag's filled d levels too high, so such a compound's gap is typically 1 to 2 eV too narrow, and can close.", "With spin–orbit coupling a gap in r²SCAN is usually too narrow, so it needn't be nearer the real one than the gap without."], "caution": "Some of these results are doubtful; see the notes after them.", "values": {"r²SCAN_gap_without_the_coupling_eV": 1.39, "r²SCAN_gap_with_the_coupling_eV": 1.23, "valence_top_at": "Γ", "conduction_bottom_at": "Γ", "valence_spin_splitting_meV": 0, "valence_spin_splitting_coefficient_α_eV_Å": 0, "conduction_spin_splitting_meV": 0, "conduction_spin_splitting_coefficient_α_eV_Å": 0}, "structure": {"cell": {"a": 6.927, "b": 10.742, "c": 4.247}, "sites": [["Tl", "4i", 0, 0.1993, 0], ["Ag", "2c", 0.5, 0, 0.5], ["F", "2a", 0, 0, 0], ["F", "4j", 0, 0.24, 0.5], ["F", "8p", 0.1907, 0.3663, 0]], "relaxed_in": "r²SCAN", "starting_structure": "a calculated one from the Alexandria database"}, "ground_state": {"method": "r²SCAN", "program": "dft", "energy_above_hull_meV_per_atom": 71, "magnetic_order": "none"}, "notes_on_the_results": {"notes": ["Without the coupling, the valence edge at Γ has three levels within 98 meV. With it, the second pair of levels there lies 82 meV lower than the first, and the third 221 meV lower. The closest fit to one threefold level has a split-off energy of 166 meV. That doesn't count as a value, since without the coupling another level lies only 204 meV beyond them, and may be among those pairs.", "Without the coupling, the conduction edge isn't a threefold level that lies clear of the other bands, so it gets no split-off energy."]}, "run_times": {"this_property": ["r²SCAN+SOC single point with band energies (10 atoms, 72 k-points, with a search for the band edges over many further k-points): 12 s on 16 vCPUs (Intel Xeon)."]}}